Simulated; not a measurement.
{"formula": "MnFe(BO3)2", "space_group": "P-1", "property": "infrared spectrum", "method": {"name": "r²SCAN+U (U = 1.7 eV on Mn and 2.5 eV on Fe), from the harmonic vibrations at Γ and the Born charges, with those charges from Berry phases, and with the electronic permittivity in HSE06", "program": "dft", "known_error": "In our tests of r²SCAN on 200 measured infrared and Raman lines of 41 crystals, half of the frequencies were within 1.6% and nine in ten within 7%, soft ones worst, but no intensity was compared with a measurement; none of those tests was on a magnet."}, "notes": ["In our tests HSE06's electronic permittivity was 5% below the measured one in MnO, and 7 to 25% below PBEsol+U's in four oxides.", "By symmetry, the optical modes are 12Ag, seen in Raman spectra alone; and 15Au, seen in infrared spectra alone.", "Only a few kinds of bond are examined in naming a mode's motion, so it may also stretch others.", "The lines are at their harmonic, transverse frequencies. Stability away from Γ wasn't calculated. Intensities are areas, averaged over directions and for a mole of the formula as it's written. A relative one has the largest as 100, and is null where symmetry forbids the line. Only the main shares of the kinetic energy are given.", "The remaining notes are on the crystal's structure and ground state.", "In our tests on oxides, the gap in r²SCAN with a U missed measured ones by 0.5 eV on average, and was about as often too wide as too narrow.", "r²SCAN+U can choose the wrong magnetic order, or give one to a crystal that really has none.", "With a U, an order of the d orbitals can distort a crystal far more than it really does."], "caution": "Some of these results are doubtful; see the notes after them.", "structure": {"cell": {"a": 4.577, "b": 4.613, "c": 5.45, "alpha": 89.64, "beta": 66.17, "gamma": 61.84}, "sites": [["Mn", "1a", 0, 0, 0], ["Fe", "1g", 0, 0.5, 0.5], ["B", "2i", 0.488, 0.7596, 0.2478], ["O", "2i", 0.1981, 0.0521, 0.2423], ["O", "2i", 0.2102, 0.236, 0.7552], ["O", "2i", 0.4762, 0.471, 0.2603]], "relaxed_in": "r²SCAN+U (U = 1.7 eV on Mn and 2.5 eV on Fe)", "starting_structure": "a calculated one from the Open Quantum Materials Database"}, "values": {"infrared_active_lines": 15, "strongest_line_cm-1": 1253, "its_intensity_km_per_mol": 3103, "total_intensity_km_per_mol": 10744, "highest_polar_longitudinal_frequency_cm-1": 1409, "lines": [{"frequency_cm-1": 204, "symmetry": "Au", "relative_intensity": 8, "raman_active": false, "kinetic_energy": "O 58%, Fe 29%"}, {"frequency_cm-1": 220, "symmetry": "Au", "relative_intensity": 2, "raman_active": false, "kinetic_energy": "Fe 51%, Mn 42%"}, {"frequency_cm-1": 238, "symmetry": "Ag", "relative_intensity": null, "raman_active": true, "kinetic_energy": "O 84%, B 16%", "motion": "shifts BO₃ groups"}, {"frequency_cm-1": 241, "symmetry": "Au", "relative_intensity": 14, "raman_active": false, "kinetic_energy": "O 59%, Fe 29%"}, {"frequency_cm-1": 261, "symmetry": "Au", "relative_intensity": 5, "raman_active": false, "kinetic_energy": "O 37%, Mn 33%, Fe 28%"}, {"frequency_cm-1": 281, "symmetry": "Ag", "relative_intensity": null, "raman_active": true, "kinetic_energy": "O 87%", "motion": "shifts BO₃ groups"}, {"frequency_cm-1": 283, "symmetry": "Au", "relative_intensity": 7, "raman_active": false, "kinetic_energy": "O 46%, Fe 37%, Mn 16%"}, {"frequency_cm-1": 303, "symmetry": "Au", "relative_intensity": 12, "raman_active": false, "kinetic_energy": "O 63%, Mn 19%, Fe 15%"}, {"frequency_cm-1": 345, "symmetry": "Ag", "relative_intensity": null, "raman_active": true, "kinetic_energy": "O 96%", "motion": "turns BO₃ groups"}, {"frequency_cm-1": 360, "symmetry": "Ag", "relative_intensity": null, "raman_active": true, "kinetic_energy": "O 85%, B 15%"}, {"frequency_cm-1": 364, "symmetry": "Au", "relative_intensity": 4, "raman_active": false, "kinetic_energy": "O 41%, Mn 38%, Fe 18%"}, {"frequency_cm-1": 391, "symmetry": "Ag", "relative_intensity": null, "raman_active": true, "kinetic_energy": "O 97%", "motion": "turns BO₃ groups"}, {"frequency_cm-1": 429, "symmetry": "Au", "relative_intensity": 37, "raman_active": false, "kinetic_energy": "O 57%, Mn 19%, Fe 16%", "motion": "stretches Fe–O and Mn–O"}, {"frequency_cm-1": 448, "symmetry": "Au", "relative_intensity": 17, "raman_active": false, "kinetic_energy": "O 49%, Mn 39%", "motion": "stretches Mn–O"}, {"frequency_cm-1": 493, "symmetry": "Ag", "relative_intensity": null, "raman_active": true, "kinetic_energy": "O 76%, B 24%", "motion": "turns BO₃ groups"}, {"frequency_cm-1": 628, "symmetry": "Ag", "relative_intensity": null, "raman_active": true, "kinetic_energy": "O 90%", "motion": "bends BO₃ groups"}, {"frequency_cm-1": 636, "symmetry": "Ag", "relative_intensity": null, "raman_active": true, "kinetic_energy": "O 92%", "motion": "bends BO₃ groups"}, {"frequency_cm-1": 645, "symmetry": "Au", "relative_intensity": 8, "raman_active": false, "kinetic_energy": "O 85%", "motion": "bends BO₃ groups"}, {"frequency_cm-1": 668, "symmetry": "Au", "relative_intensity": 5, "raman_active": false, "kinetic_energy": "O 90%", "motion": "bends BO₃ groups"}, {"frequency_cm-1": 695, "symmetry": "Au", "relative_intensity": 27, "raman_active": false, "kinetic_energy": "B 68%, O 31%", "motion": "bends BO₃ groups"}, {"frequency_cm-1": 732, "symmetry": "Ag", "relative_intensity": null, "raman_active": true, "kinetic_energy": "B 56%, O 44%", "motion": "bends BO₃ groups"}, {"frequency_cm-1": 927, "symmetry": "Ag", "relative_intensity": null, "raman_active": true, "kinetic_energy": "O 99%", "motion": "stretches B–O symmetrically"}, {"frequency_cm-1": 938, "symmetry": "Au", "relative_intensity": 1, "raman_active": false, "kinetic_energy": "O 99%", "motion": "stretches B–O symmetrically"}, {"frequency_cm-1": 1177, "symmetry": "Au", "relative_intensity": 99, "raman_active": false, "kinetic_energy": "B 74%, O 26%", "motion": "stretches B–O antisymmetrically"}, {"frequency_cm-1": 1179, "symmetry": "Ag", "relative_intensity": null, "raman_active": true, "kinetic_energy": "B 76%, O 24%", "motion": "stretches B–O antisymmetrically"}, {"frequency_cm-1": 1253, "symmetry": "Au", "relative_intensity": 100, "raman_active": false, "kinetic_energy": "B 73%, O 27%", "motion": "stretches B–O antisymmetrically"}, {"frequency_cm-1": 1278, "symmetry": "Ag", "relative_intensity": null, "raman_active": true, "kinetic_energy": "B 75%, O 25%", "motion": "stretches B–O antisymmetrically"}]}, "ground_state": {"method": "r²SCAN+U", "program": "dft", "energy_above_hull_meV_per_atom": 10, "magnetic_order": "ferrimagnetic"}, "notes_on_the_results": {"notes": ["The second strongest line, at 1177 cm⁻¹, is 99% as strong as the strongest, so a small error could make them change places.", "The Born charges, as means over directions and each element's atoms, are 3.48 for Mn, 4.06 for Fe, 2.44 for B and −2.07 for O. A line's dipole needn't follow from the mean Born charges, since their principal values run from 0.91 to 3.41 for B and from −3.12 to −1.00 for O.", "The remaining notes are on the crystal's structure and ground state.", "The crystal's relaxation began in space group R-3 with 10 atoms in the primitive cell, and didn't keep that symmetry."]}, "run_times": {"this_property": ["r²SCAN+U finite-difference Γ-point phonons with their ground state (10 atoms, 294 k-points, spin-polarised): 4.0 min on 16 vCPUs (Intel Xeon).", "r²SCAN+U single point with Berry-phase polarisation, 31 runs (10 atoms, 448 k-points, spin-polarised): 7 to 20 s each on 16 vCPUs, summing to 7.7 min.", "HSE06 single point (10 atoms, 80 k-points, spin-polarised): 1.7 min on 16 vCPUs (AMD EPYC).", "HSE06 DFPT permittivity and Born charges with their ground state (10 atoms, 80 k-points, further k-points of its own for the field's response, spin-polarised): 2.4 min on 16 vCPUs (AMD EPYC).", "Together these used 4.2 vCPU-hours."]}}